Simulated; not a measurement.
{"formula": "Mn2NiSn3", "space_group": "Cmmm", "property": "magnetic ground state among collinear orders", "method": {"name": "r²SCAN", "program": "dft", "known_error": "On metals of V to Ni other than oxides and halides in our tests, it told rightly whether a magnet has a net moment or is an antiferromagnet in 82 of 96, made strong magnets' net moments 14% too large on average, and gave moments to 13 of 22 that have no magnetic order. Its competing phases and elements may have used any of our builds. Put on one zero, their energies agreed within 0.13 meV per atom in nine of ten, but about one magnetic run in fifty ended in another state."}, "notes": ["The moments are spins alone, and a site's is that within a sphere whose radius is about 0.4 of its atom's shortest bond.", "A label such as Sn1 counts that element's sites, in the structure's order.", "The values with spin–orbit coupling rest on a further run, with no atom moved and the spins started along c. All the others leave it out.", "r²SCAN puts grey tin, the reference for Sn, about 0.1 eV per atom too far below white tin, the metal (against the real difference in Mehl et al., arXiv:2010.07168). So a metal's formation energy can be about 0.1 eV too high for each Sn atom, as our fit to measured intermetallics also finds, with a wide scatter. That changes its energy above the hull only where elemental Sn is a competing phase.", "Plain r²SCAN's moments in the antiferromagnetic metals that we tested were about right where the measured ones are large, but 1 to 2 μB too high where those are about 2 μB or less. Plain r²SCAN also gives moments, small or large, to many metals that have no magnetic order.", "r²SCAN's large moments on Mn made several metals' volumes over 5% too large in our tests."], "caution": "Some of these results are doubtful; see the notes after them.", "values": {"magnetic_order": "antiferromagnetic", "kind_of_order_is_decided_in_this_method": true, "net_moment_μB_per_formula_unit": 0.0, "site_moments_μB": {"Mn": [3.4, -3.4], "Sn1": [0.15, -0.15]}, "with_spin_orbit": {"sizes_of_spin_moments_μB": {"Mn": 3.4, "Sn": {"from": 0.0, "to": 0.15}}}, "without_it_on_the_same_k_points": {"sizes_of_spin_moments_μB": {"Mn": 3.4, "Sn": {"from": 0.0, "to": 0.15}}}, "list_of_orders": [{"order": "the ground state's order (spins opposed in none of the Mn–Mn pairs at 2.80 Å, all at 4.48 Å and none at 4.65 Å)", "energy_meV_per_magnetic_atom": -48}, {"order": "spins opposed in none of the Mn–Mn pairs at 2.80 Å, all at 4.48 Å and all at 4.65 Å", "energy_meV_per_magnetic_atom": -44}, {"order": "spins opposed in none of the Mn–Mn pairs at 2.80 Å, all at 4.48 Å and half at 4.65 Å", "energy_meV_per_magnetic_atom": -40}, {"order": "spins opposed in none of the Mn–Mn pairs at 2.80 Å, none at 4.48 Å and all at 4.65 Å", "energy_meV_per_magnetic_atom": -10.9}, {"order": "parallel spins", "energy_meV_per_magnetic_atom": 0}, {"order": "spins opposed in all of the Mn–Mn pairs at 2.80 Å, all at 4.48 Å and none at 4.65 Å", "energy_meV_per_magnetic_atom": 39}]}, "structure": {"cell": {"a": 5.448, "b": 9.42, "c": 4.465}, "sites": [["Mn", "4e", 0.25, 0.25, 0], ["Ni", "2a", 0, 0, 0], ["Sn", "2b", 0.5, 0, 0], ["Sn", "4j", 0, 0.1622, 0.5]], "relaxed_in": "r²SCAN", "starting_structure": "a calculated one from the Open Quantum Materials Database"}, "ground_state": {"method": "r²SCAN", "program": "dft", "energy_above_hull_meV_per_atom": 50}, "notes_on_the_results": {"notes": ["By their coarse meshes of k-points, the list's energies can be several meV off.", "Spins are parallel out to 2.72 Å, and opposed in all of the Mn–Mn pairs at 4.46 Å and in none at 4.71 Å. The spins form alternating (001) layers, 4.5 Å apart.", "This is the lowest state found from 11 collinear starts. The list's distances and energies, per Mn, are from rougher runs with fewer k-points, on the structure relaxed from parallel spins. With the two compared states relaxed and with the full k-points, this state lies 56 meV per Mn below parallel spins. The list leaves out further states, from +16.3 up."]}}